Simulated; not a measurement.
{"formula": "GdRuIrSi2", "space_group": "I-4m2", "property": "electric field gradients and quadrupole couplings", "method": {"name": "r²SCAN", "program": "dft", "known_error": "These runs use the DFT code's usual PAW data, as the ground state did."}, "notes": ["The gradients are for atoms at rest. Vzz is the tensor's principal value of largest size. A coupling is the size of eQVzz/h, for the isotope's tabulated quadrupole moment Q (Stone, IAEA, INDC(NDS)-0833, 2021).", "Spin–orbit coupling is left out, which can move the gradients at and beside Gd and Ir. In our tests it moved some heavy elements' by next to nothing, and Bi's in Bi₂Se₃ by over half.", "The gradient at Gd is less sure than the known error says: in our tests on three metals, Gd's was 0.4 to 1.6 times the measured one.", "The gradients are those of the magnetic state, whose order, uneven filling of the orbitals or slight distortion can give a site a gradient or an asymmetry that the structure's symmetry forbids. Where it makes a site's atoms differ, the largest is given. An NQR line leaves out the hyperfine field of that order, which would split it.", "The remaining notes are on the crystal's structure and ground state.", "r²SCAN can choose the wrong magnetic order in a metal."], "caution": "Some of these results are doubtful; see the notes after them.", "values": {"sites": {"Gd": {"Vzz_1e21_V_per_m2": -13.4, "asymmetry": 0.0, "isotope": "155Gd", "quadrupole_coupling_size_MHz": 412, "highest_NQR_line_MHz": 206}, "Ru": {"Vzz_1e21_V_per_m2": 1.36, "asymmetry": 0.01, "isotope": "101Ru", "quadrupole_coupling_size_MHz": 15.2, "highest_NQR_line_MHz": 4.55}, "Ir": {"Vzz_1e21_V_per_m2": 10.4, "asymmetry": 0.0, "Vzz_axis": "along c", "isotope": "191Ir", "quadrupole_coupling_size_MHz": 205, "highest_NQR_line_MHz": 102}, "Si": {"Vzz_1e21_V_per_m2": 1.47, "asymmetry": 0.55}}}, "structure": {"cell": {"a": 4.126, "c": 9.769}, "sites": [["Gd", "2a", 0, 0, 0], ["Ru", "2c", 0, 0.5, 0.25], ["Ir", "2d", 0, 0.5, 0.75], ["Si", "4e", 0, 0, 0.3717]], "relaxed_in": "r²SCAN", "starting_structure": "a calculated one from the Open Quantum Materials Database"}, "ground_state": {"method": "r²SCAN", "program": "dft", "energy_above_hull_meV_per_atom": 0, "magnetic_order": "antiferromagnetic"}, "notes_on_the_results": {"notes": ["By Löwdin's projections in the DFT code, Ir's d orbitals hold 8.08 electrons, and dxy + dx²−y² − (dxz + dyz)/2 − dz² is −0.13, with z along the axis of Vzz. These counts move charge from anions to cations, so they compare only between sites with like neighbours, and to about 0.03 electron. A positive imbalance makes Vzz more positive, but uneven p orbitals, which aren't counted, often outweigh it.", "The gradient at Ir is less sure than the known error says.", "At Gd, Ru and Si, a coarser mesh of k-points may change the gradient by up to a quarter, or by 0.04 × 10²¹ V/m² where it is small."]}, "run_times": {"this_property": ["r²SCAN single point with electric field gradients (10 atoms, 2,688 k-points, spin-polarised): 2.2 min on 16 vCPUs (Intel Xeon).", "r²SCAN single point with electric field gradients on a coarser k-mesh as a check (10 atoms, 1,152 k-points, spin-polarised): 1.9 min on 16 vCPUs (Intel Xeon).", "r²SCAN single point (10 atoms, 576 k-points, spin-polarised): 50 s on 16 vCPUs (AMD EPYC).", "Together these used 79 vCPU-minutes."]}}